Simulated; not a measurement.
{"formula": "K2In2B2P4O16(OH)2", "space_group": "P-1", "property": "electric field gradients and quadrupole couplings", "method": {"name": "r²SCAN", "program": "dft", "known_error": "In our tests on 74 crystals, 83 quadrupole couplings of various elements lay typically 10% from the measured ones, and within 25% four times in five, though small ones can be far off."}, "notes": ["The gradients are for atoms at rest. Vzz is the tensor's principal value of largest size. A coupling is the size of eQVzz/h, for the isotope's tabulated quadrupole moment Q (Stone, IAEA, INDC(NDS)-0833, 2021). A site's number counts its element's sites in the structure's order.", "Spin–orbit coupling is left out, which can move the gradients at and beside In. In our tests it moved some heavy elements' by next to nothing, and Bi's in Bi₂Se₃ by over half.", "Our tests had no ²H. Where water or a CH₃, NH₃ or NH₄ group turns, a measured coupling is an average, and can be far smaller.", "The remaining notes are on the crystal's structure and ground state.", "The gap in r²SCAN is typically 20 to 30% too narrow, by our tests."], "caution": "Some of these results are doubtful; see the notes after them.", "structure": {"cell": {"a": 5.273, "b": 8.216, "c": 8.475, "alpha": 88.57, "beta": 79.77, "gamma": 87.03}, "sites": [["K", "2i", 0.2207, 0.3252, 0.1127], ["In", "2i", 0.2245, 0.8071, 0.2001], ["H", "2i", 0.0686, 0.8648, 0.5227], ["B", "2i", 0.3927, 0.7347, 0.5572], ["P", "2i", 0.282, 0.9332, 0.8118], ["P", "2i", 0.3058, 0.4254, 0.6981], ["O", "2i", 0.0229, 0.9785, 0.7578], ["O", "2i", 0.0583, 0.3699, 0.7996], ["O", "2i", 0.2392, 0.8058, 0.9481], ["O", "2i", 0.2205, 0.8157, 0.4569], ["O", "2i", 0.2449, 0.6045, 0.6496], ["O", "2i", 0.3689, 0.3239, 0.5423], ["O", "2i", 0.4129, 0.0811, 0.8557], ["O", "2i", 0.4694, 0.5853, 0.2108], ["O", "2i", 0.4669, 0.849, 0.6682]], "relaxed_in": "r²SCAN", "starting_structure": "a calculated one from the Materials Project"}, "values": {"sites": {"K": {"Vzz_1e21_V_per_m2": -1.26, "asymmetry": 0.9, "isotope": "39K", "quadrupole_coupling_size_MHz": 1.83, "highest_NQR_line_MHz": 1.03}, "In": {"Vzz_1e21_V_per_m2": 1.55, "asymmetry": 0.66, "Vzz_axis": "at 54° to its shortest bond (to O)", "isotope": "115In", "quadrupole_coupling_size_MHz": 29.0, "highest_NQR_line_MHz": 4.66}, "H": {"Vzz_1e21_V_per_m2": 4.11, "asymmetry": 0.12, "isotope": "2H", "quadrupole_coupling_size_MHz": 0.284, "highest_NQR_line_MHz": 0.221}, "B": {"Vzz_1e21_V_per_m2": 0.28, "asymmetry": 0.44, "isotope": "11B", "quadrupole_coupling_size_MHz": 0.278, "highest_NQR_line_MHz": 0.143}, "P1": {"Vzz_1e21_V_per_m2": 2.39, "asymmetry": 0.3}, "P2": {"Vzz_1e21_V_per_m2": 2.65, "asymmetry": 0.98}, "O1": {"Vzz_1e21_V_per_m2": 9.47, "asymmetry": 0.5, "isotope": "17O", "quadrupole_coupling_size_MHz": 5.86, "highest_NQR_line_MHz": 1.68}, "O2": {"Vzz_1e21_V_per_m2": 9.91, "asymmetry": 0.45, "isotope": "17O", "quadrupole_coupling_size_MHz": 6.13, "highest_NQR_line_MHz": 1.77}, "O3": {"Vzz_1e21_V_per_m2": 9.84, "asymmetry": 0.27, "isotope": "17O", "quadrupole_coupling_size_MHz": 6.09, "highest_NQR_line_MHz": 1.8}, "O4": {"Vzz_1e21_V_per_m2": -14.5, "asymmetry": 0.68, "isotope": "17O", "quadrupole_coupling_size_MHz": 8.99, "highest_NQR_line_MHz": 2.51}, "O5": {"Vzz_1e21_V_per_m2": 12.2, "asymmetry": 0.4, "isotope": "17O", "quadrupole_coupling_size_MHz": 7.56, "highest_NQR_line_MHz": 2.2}, "O6": {"Vzz_1e21_V_per_m2": 12.2, "asymmetry": 0.35, "isotope": "17O", "quadrupole_coupling_size_MHz": 7.54, "highest_NQR_line_MHz": 2.21}, "O7": {"Vzz_1e21_V_per_m2": 9.93, "asymmetry": 0.4, "isotope": "17O", "quadrupole_coupling_size_MHz": 6.15, "highest_NQR_line_MHz": 1.79}, "O8": {"Vzz_1e21_V_per_m2": 8.84, "asymmetry": 0.41, "isotope": "17O", "quadrupole_coupling_size_MHz": 5.47, "highest_NQR_line_MHz": 1.59}, "O9": {"Vzz_1e21_V_per_m2": 11.5, "asymmetry": 0.59, "isotope": "17O", "quadrupole_coupling_size_MHz": 7.1, "highest_NQR_line_MHz": 2.01}}}, "ground_state": {"method": "r²SCAN", "program": "dft", "energy_above_hull_meV_per_atom": 0, "magnetic_order": "none"}, "notes_on_the_results": {"notes": ["By Löwdin's projections, In's p orbital along the axis of Vzz holds 0.37 electrons, and the two across it 0.37 each on average. These counts move charge from anions to cations, so they compare only between sites with like neighbours, and to about 0.03 electron. In our tests an imbalance of under 0.2 electron followed the gradient poorly.", "Where the asymmetry is near 1, Vzz's sign and axis say little."]}, "run_times": {"this_property": ["r²SCAN single point with electric field gradients (30 atoms, 112 k-points): 13 s on 16 vCPUs (AMD EPYC).", "r²SCAN single point (30 atoms, 112 k-points): 18 s on 16 vCPUs (AMD EPYC).", "Together these used 8.3 vCPU-minutes."]}}